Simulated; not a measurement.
{"formula": "AgAl3As2Se2", "space_group": "P-4m2", "property": "point defect", "of": {"defect": "Se on Al's site", "site": ["Al", "1d", 0, 0, 0.5]}, "method": {"name": "r²SCAN supercell at one k-point, searched from several starting structures in PBEsol, corrected for its size, and set against HSE06's band edges", "program": "VASP 6.6.1, with our DFT code for the band edges and the permittivity, and pydefect 0.10.1 for the correction", "known_error": "This sort of defect wasn't checked systematically, but donors' levels deeper than 0.1 eV were 0.4 eV from measured ones on average, and anion vacancies' 0.6 eV; formation energies were 0.5 eV off for Schottky and Frenkel pairs, nearly all in halides, and a like calculation of neutral oxygen vacancies was 0.8 eV off."}, "notes": ["The remaining notes are on the crystal's structure and ground state.", "r²SCAN puts Cu's and Ag's filled d levels too high, so such a compound's gap is typically 0.6 to 1.1 eV too narrow, and can close."], "caution": "Some of these results are doubtful; see the notes after them.", "values": {"host_band_gap_eV": 2.06, "stable_charges": [1, 0, -1], "transition_levels": [{"charges": "+1/0", "above_valence_band_eV": 0.92, "below_conduction_band_eV": 1.15}, {"charges": "0/-1", "above_valence_band_eV": 1.12, "below_conduction_band_eV": 0.94}], "formation_energy_with_fermi_level_at_valence_band_top_eV": {"+1": 2.12, "0": 3.03, "-1": 4.15}, "formation_energy_with_fermi_level_in_mid_gap_eV": 3.03, "growth_for_these_energies": {"favours_the_defect": "most", "chemical_potentials_from_elements_at_0_K_eV": {"Se": -0.84, "Al": -1.25}, "in_equilibrium_with": ["the phases into which the crystal would decompose, in its place", "elemental As", "solid AlAs from the Materials Project", "solid Al₂Se₃ from the Materials Project"]}, "opposite_growth": {"chemical_potentials_from_elements_at_0_K_eV": {"Se": -0.9, "Al": -1.17}, "in_equilibrium_with": ["the phases into which the crystal would decompose, in its place", "elemental Ag", "solid AgAlSe₂ from the Materials Project", "solid Al₂Se₃ from the Materials Project"], "adds_to_formation_energy_eV": 0.14}, "unpaired_electrons": {"+1": 0, "0": 1, "-1": 0}, "capture_of_a_carrier": {"charge_before": -1, "captures": "hole", "zero_phonon_line_eV": 1.12, "relaxation_energy_eV": 0.24, "mean_phonon_energy_meV": 23, "huang_rhys_factor": 10.2, "classical_barrier_to_nonradiative_capture_eV": 0.83, "emission_peak_if_radiative_eV": 0.88, "emission_width_at_300_K_eV": 0.27}}, "structure": {"cell": {"a": 3.989, "c": 11.963}, "sites": [["Ag", "1a", 0, 0, 0], ["Al", "1d", 0, 0, 0.5], ["Al", "2f", 0.5, 0.5, 0.2622], ["As", "2g", 0, 0.5, 0.3806], ["Se", "2g", 0, 0.5, 0.8536]], "relaxed_in": "r²SCAN", "starting_structure": "a calculated one, made by putting other elements into a structure from the Materials Project or the Crystallography Open Database and relaxing it with the learned potential PET-OMat"}, "ground_state": {"method": "r²SCAN", "program": "our DFT code", "energy_above_hull_meV_per_atom": 18, "magnetic_order": "none"}, "notes_on_the_results": {"notes": ["Charges from +3 to −1 were calculated, in a supercell of 64 atoms whose images lie 11.3 Å apart. There, at one mean-value k-point, away from Γ, VASP relaxed 18 defect structures with PBEsol, and then, with r²SCAN, the best at each charge that the defect held. A relaxation stops, often at its first step in the second functional, once it is predicted to gain under 4 meV more in the first or 8 meV in the second, and that gain is counted. One that runs out of steps may have up to 50 meV left. The size correction (after Kumagai and Oba) uses a static permittivity of 8.9 to 9.4 by axis. Of two sites it is on the one that is lowest at a charge of +3, by 0.20 eV in PBEsol. Its other charges were started only there, and on another site its levels may differ.", "Aligned by the mean electrostatic potential, HSE06's valence-band top lies 0.34 eV below r²SCAN's, and its conduction-band bottom 0.08 eV above r²SCAN's, whose gap is 1.64 eV with the supercell's settings. Unless it is said below, a deep level stays put while those edges move, so its depth changes by that edge's shift.", "At a charge of +1, it has 4 As at 2.56 to 2.65 Å, where Al had 4 As at 2.45 Å. At a charge of 0, with one unpaired electron and 82% of the atoms' spin on one As and one Se, it has 4 As at 2.58 to 3.01 Å, where Al had 4 As at 2.45 Å, and lies 0.5 Å off the site. At a charge of −1, it has 3 As at 2.56 to 2.60 Å, where Al had 4 As at 2.45 Å (of which 1 As is now 3.26 Å away), and lies 0.9 Å off the site.", "These energies put the crystal 18 meV per atom above its competing phases of other formulas, which is within the functional's error, so it is taken as level with them, which narrows the chemical potentials' range or fixes them.", "At a charge of −1 the defect can capture a hole from the valence-band top, which frees 1.12 eV. The atoms then move, by 3.9 amu^½ Å in mass-weighted distance, and give 0.24 eV to phonons, so the emission peaks at 0.88 eV. Of that relaxation, 0.05 eV is the correction for the cell's size, mostly for the ions' polarisation beyond it. The motion and its forces are only those within the cell. By the forces that set off that motion, the phonons' mean energy is 23 meV, and so the Huang–Rhys factor is 10. That makes the band 0.17 eV wide at half its height in the cold, and 0.27 eV at 300 K. The two states' parabolas cross 0.83 eV up, which is the classical barrier to capture without light. Any error in HSE06's gap passes into these energies. Stiff modes rule the phonons' mean energy, so the Huang–Rhys factor is a lower bound. In our tests in GaN, this method's emission peaks were 0.15 to 0.9 eV too low.", "The charge 0 is stable by only 0.10 eV, which is within this method's error, so it may not be stable at all. Only the nearest neighbours are listed, so longer bonds may be left out."]}, "run_times": {"this_property": ["Our DFT code, r²SCAN single point (8 atoms, 50 k-points): 8 s on 4 vCPUs (AMD EPYC).", "Our DFT code, HSE06 single point with band energies (8 atoms, 50 k-points, bands at 2 k-points): 29 s on 16 vCPUs (AMD EPYC).", "Our DFT code, r²SCAN single point with band energies (8 atoms, 150 k-points, bands at 4 k-points): 11 s on 4 vCPUs (AMD EPYC).", "Our DFT code, r²SCAN DFPT Γ-point phonons, permittivity and Born charges with their ground state (8 atoms, 100 k-points, further k-points of its own for the field's response): 30 s on 16 vCPUs (AMD EPYC).", "pydefect, finite-size charge corrections, 18 runs: 2 to 4 s each on 4 vCPUs (AMD EPYC), summing to 48 s.", "Its runs, timed or not, include those on the perfect crystal, and any on an element, but not those behind its hull of competing phases."]}}